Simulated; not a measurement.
{"material": "amorphous SiO₂/largely crystalline HfO₂ with an oxide layer of 75% Ta and 25% P", "family": "dipole layers between amorphous silica and largely crystalline hafnia", "design": {"dopant": "Ta", "codopant": "P", "share": 25}, "added_cations_1e14_per_cm2": {"P": 1.81, "Ta": 5.44}, "method": "Learned potentials made this structure. NEP89 quenched the two films, and PET-MAD relaxed them, and then, with every mass set to 25 u, melted the middle of the stack at 5000 K, held it at 3200 K for 4.5 ps, cooled it to 1400 K in 9 ps and then to 100 K, and relaxed it. r²SCAN at 500 eV (PAW, Γ point, dipole correction) then relaxed it for up to 12 steps, towards 0.12 eV/Å. Atoms tagged 0 stayed where the potentials put them, and those tagged 2 moved as one body. The undoped stacks' and crystalline oxides' values were calculated beforehand in the DFT code, with the same PAW files. A threshold shift is the vacuum step of a blank, which is the same stack with a layer of HfO₂, less this stack's. In trials with P alone, no chain of bonds joined the silica to the hafnia in 3 of 16 cells. The shift of such a cell is that of two separate faces with the oxide between them, and not of a bonded gate stack.", "check_against_measurements": "This method missed its check: for six elements, differences between mean shifts were 0.32 V off, where 0.25 was allowed and predicting no change gives 0.44. That supports a large change's direction, and not its size. The other quantities are unchecked.", "limits": "There is no silicon channel, gate metal or fixed charge, and the layer was put at the interface by hand. The potentials have no explicit long-range electrostatics. PET-MAD's energies favour large dipoles more than r²SCAN's do, so it probably exaggerates differences between layers. The slab's free faces can set its gap. The melt's height is fixed by an assumed volume for each oxide, which the added thickness mostly repeats.", "note": "This is one small glass. Its step scatters from glass to glass by 0.6 to 1.2 V, depending on the layer, so only the mean of many is a prediction. A state's shares are as the DFT code divides it among the atoms, and another division would give other shares.", "zero_of_the_shifts": "The blank only adds HfO₂ to HfO₂, which should shift nothing, yet its vacuum step lies 0.26 ± 0.05 V from that of the stack with no layer, for an unknown cause. So the zero of these shifts is unsure by about that much, and those from the blank were mostly more negative than the measured ones. This layer's mean shift is negative from the blank and positive from the stack with no layer, so the calculation doesn't show which way it moves a threshold.", "threshold_shift_of_all_cells_V": {"mean": -0.209, "standard_error": 0.077, "cells": 125, "mean_from_the_stack_with_no_layer": 0.042}, "r2SCAN": {"vacuum_step_hafnia_less_silica_eV": -1.45, "slab_gap_eV": 3.798, "highest_filled_state_shares": {"Si": 0.0, "O": 0.94, "Hf": 0.05, "Ta": 0.01, "P": 0.0}, "lowest_empty_state_shares": {"Si": 0.0, "O": 0.33, "Hf": 0.04, "Ta": 0.63, "P": 0.0}, "threshold_shift_V": 0.054, "largest_force_left_eV_per_angstrom": 0.106, "dopants": {"P": {"effective_coordination_number": 3.93, "oxygen_bond_angstrom": 1.538, "share_of_its_oxygens_on_Si": 0.0, "share_of_its_oxygens_on_Hf": 0.88}, "Ta": {"effective_coordination_number": 4.69, "oxygen_bond_angstrom": 1.924, "share_of_its_oxygens_on_Si": 0.13, "share_of_its_oxygens_on_Hf": 0.57}}, "Si_O_Si_bridges": 46, "oxygens_on_one_Si": 4, "O_O_bonds": 0}, "structure_from_the_learned_potentials": {"cell_angstrom": [10.5, 10.5, 30.0], "elements": "Si O O Si O O O O O O O O O O Si O O O O Si O Si O Si O O O Si O O Si O Si Si O O O O O Si O O Si Si Si Si Si O O O O O O Si Si O O O Si Si Si Si O O O O O O Si Si O O O O Hf O O Hf Hf O O Hf O O O O O Hf Hf O O Hf Hf O O Hf O O O O O Hf O O O Hf Hf Hf O O Hf O O O Hf O O O O O O O O Hf O Hf Hf Hf Hf O O O O O O O O Hf Hf Hf Hf O O O O Ta O O P O Ta O O O P O Ta O Ta O O O O O O O O Ta O O Ta O", "tags": "1001111100110100100000001010110110011001000101000001100100111100111110012212212222211111122211212111212122211212122211221122112121112212122211111111111111111111111111111111", "positions_angstrom": [[5.396, 5.246, 9.99], [6.033, 1.217, 6.35], [3.886, 8.082, 8.666], [3.06, 4.168, 11.988], [2.425, 0.296, 11.398], [0.701, 6.449, 11.884], [10.324, 0.214, 9.979], [6.756, 4.479, 10.461], [4.447, 2.524, 8.076], [1.002, 2.716, 5.313], [3.48, 2.638, 12.467], [7.626, 2.22, 11.405], [8.086, 0.843, 8.036], [1.451, 7.836, 9.764], [3.244, 1.565, 8.606], [6.092, 9.52, 7.882], [1.488, 4.027, 11.53], [9.304, 9.105, 8.085], [6.905, 5.936, 6.078], [1.547, 9.244, 5.917], [5.449, 5.414, 8.329], [9.769, 4.477, 8.546], [0.288, 3.91, 7.445], [2.596, 6.413, 6.04], [5.195, 1.152, 11.131], [10.462, 9.365, 5.638], [7.723, 10.356, 10.317], [6.982, 0.121, 7.052], [3.066, 5.14, 13.268], [4.064, 4.6, 10.733], [2.14, 1.703, 5.928], [9.263, 4.413, 11.664], [4.776, 7.956, 11.403], [4.805, 9.402, 8.853], [7.857, 9.764, 5.984], [8.884, 3.358, 9.334], [3.169, 7.753, 11.704], [8.753, 5.523, 7.855], [1.642, 5.239, 5.442], [3.594, 1.48, 11.35], [5.622, 3.816, 6.177], [9.032, 7.354, 6.021], [8.516, 5.862, 6.291], [6.825, 0.797, 11.366], [4.952, 2.414, 6.526], [0.781, 0.04, 11.322], [9.152, 8.893, 6.449], [4.192, 6.049, 6.02], [2.104, 0.169, 5.376], [2.278, 7.878, 5.335], [9.487, 4.816, 5.43], [2.948, 2.166, 10.027], [0.736, 9.011, 11.891], [5.515, 5.344, 6.693], [2.284, 7.912, 8.417], [5.115, 9.242, 10.438], [2.138, 6.531, 7.595], [2.01, 1.713, 7.564], [8.897, 10.376, 9.136], [1.569, 7.715, 11.368], [0.246, 5.019, 11.233], [8.108, 3.627, 10.752], [3.814, 0.082, 8.444], [1.738, 9.137, 7.52], [0.146, 5.265, 9.642], [0.15, 0.873, 12.602], [5.46, 6.715, 10.653], [4.818, 10.04, 14.482], [6.112, 9.445, 13.716], [0.465, 4.179, 5.855], [3.65, 2.209, 5.578], [6.883, 0.046, 12.801], [7.349, 10.106, 24.621], [2.101, 3.094, 24.638], [7.518, 8.18, 20.584], [2.102, 10.099, 24.626], [4.545, 6.591, 24.687], [2.286, 8.611, 20.581], [5.974, 3.095, 23.147], [9.789, 3.098, 24.684], [7.349, 3.102, 24.614], [0.729, 10.1, 23.154], [9.79, 6.602, 24.678], [1.33, 6.617, 21.078], [1.912, 4.029, 16.307], [0.977, 1.108, 18.652], [3.574, 2.966, 20.951], [4.976, 3.076, 19.425], [7.802, 4.899, 20.523], [2.101, 6.602, 24.637], [4.545, 3.089, 24.682], [0.731, 3.101, 23.163], [2.37, 4.562, 20.723], [9.481, 4.954, 19.048], [10.114, 4.849, 22.869], [5.123, 9.89, 19.019], [2.138, 8.347, 22.674], [4.171, 9.614, 17.228], [6.044, 9.622, 20.838], [6.269, 2.31, 15.436], [7.386, 8.349, 22.669], [10.416, 6.745, 19.568], [10.112, 8.351, 22.863], [4.202, 5.072, 19.488], [2.14, 4.852, 22.681], [8.644, 8.35, 24.251], [3.393, 1.342, 24.259], [7.775, 1.742, 20.483], [3.154, 2.319, 18.66], [7.387, 4.857, 22.665], [2.134, 1.445, 20.351], [4.544, 10.092, 24.685], [6.378, 6.568, 21.015], [9.79, 10.1, 24.677], [8.64, 1.35, 24.248], [7.384, 1.35, 22.663], [8.68, 10.389, 20.559], [7.133, 3.345, 19.004], [10.113, 1.353, 22.864], [4.858, 1.343, 22.863], [0.971, 10.223, 20.985], [7.22, 5.913, 18.518], [4.863, 4.846, 22.872], [3.393, 8.341, 24.26], [6.156, 3.124, 21.093], [2.891, 5.504, 15.212], [8.641, 4.849, 24.252], [10.018, 10.158, 19.089], [5.975, 10.095, 23.152], [1.038, 3.152, 20.889], [8.821, 3.215, 21.042], [1.007, 8.514, 19.129], [2.137, 1.354, 22.675], [4.861, 8.343, 22.869], [5.894, 1.211, 19.009], [7.351, 6.601, 24.63], [1.044, 6.524, 15.042], [0.732, 6.6, 23.16], [5.98, 6.596, 23.157], [3.396, 4.843, 24.265], [1.981, 2.236, 16.964], [3.674, 7.466, 15.041], [6.67, 8.712, 18.304], [1.97, 5.639, 18.935], [2.277, 10.097, 14.193], [0.145, 7.793, 15.996], [5.386, 3.249, 17.364], [10.0, 9.064, 14.596], [3.422, 6.156, 18.634], [10.403, 6.554, 17.484], [0.539, 0.092, 14.297], [1.611, 8.871, 16.361], [3.662, 7.508, 19.366], [4.54, 4.2, 15.213], [4.942, 2.911, 15.877], [8.96, 6.514, 21.004], [7.351, 2.274, 17.354], [3.428, 10.237, 20.128], [8.591, 5.534, 17.416], [5.581, 8.234, 12.771], [8.317, 3.784, 16.635], [8.69, 1.444, 18.496], [3.73, 6.138, 17.185], [3.74, 1.926, 15.956], [7.256, 0.391, 16.711], [9.078, 8.243, 19.289], [9.491, 9.474, 17.133], [7.682, 9.073, 16.703], [8.443, 7.152, 16.26], [7.063, 8.892, 14.904], [3.469, 9.189, 15.539], [0.63, 1.32, 15.674]]}, "structure_after_r2SCAN": {"cell_angstrom": [10.5, 10.5, 30.0], "elements": "Si O O Si O O O O O O O O O O Si O O O O Si O Si O Si O O O Si O O Si O Si Si O O O O O Si O O Si Si Si Si Si O O O O O O Si Si O O O Si Si Si Si O O O O O O Si Si O O O O Hf O O Hf Hf O O Hf O O O O O Hf Hf O O Hf Hf O O Hf O O O O O Hf O O O Hf Hf Hf O O Hf O O O Hf O O O O O O O O Hf O Hf Hf Hf Hf O O O O O O O O Hf Hf Hf Hf O O O O Ta O O P O Ta O O O P O Ta O Ta O O O O O O O O Ta O O Ta O", "tags": "1001111100110100100000001010110110011001000101000001100100111100111110012212212222211111122211212111212122211212122211221122112121112212122211111111111111111111111111111111", "positions_angstrom": [[5.415, 5.227, 9.977], [6.033, 1.217, 6.35], [3.886, 8.082, 8.666], [3.081, 4.135, 11.94], [2.472, 0.248, 11.345], [0.726, 6.433, 11.878], [10.341, 0.199, 9.966], [6.778, 4.468, 10.451], [4.447, 2.524, 8.076], [1.002, 2.716, 5.313], [3.487, 2.611, 12.447], [7.652, 2.214, 11.406], [8.086, 0.843, 8.036], [1.457, 7.835, 9.766], [3.244, 1.565, 8.606], [6.092, 9.52, 7.882], [1.505, 4.008, 11.494], [9.304, 9.105, 8.085], [6.905, 5.936, 6.078], [1.547, 9.244, 5.917], [5.449, 5.414, 8.329], [9.769, 4.477, 8.546], [0.288, 3.91, 7.445], [2.596, 6.413, 6.04], [5.225, 1.142, 11.115], [10.462, 9.365, 5.638], [7.742, 10.353, 10.305], [6.982, 0.121, 7.052], [3.111, 5.125, 13.198], [4.085, 4.559, 10.69], [2.14, 1.703, 5.928], [9.282, 4.401, 11.661], [4.794, 7.938, 11.385], [4.805, 9.402, 8.853], [7.857, 9.764, 5.984], [8.899, 3.348, 9.331], [3.191, 7.736, 11.697], [8.753, 5.523, 7.855], [1.642, 5.239, 5.442], [3.62, 1.45, 11.333], [5.622, 3.816, 6.177], [9.032, 7.354, 6.021], [8.516, 5.862, 6.291], [6.854, 0.792, 11.355], [4.952, 2.414, 6.526], [0.82, 0.024, 11.296], [9.152, 8.893, 6.449], [4.192, 6.049, 6.02], [2.104, 0.169, 5.376], [2.278, 7.878, 5.335], [9.487, 4.816, 5.43], [2.958, 2.161, 10.028], [0.763, 9.004, 11.892], [5.515, 5.344, 6.693], [2.284, 7.912, 8.417], [5.126, 9.233, 10.431], [2.138, 6.531, 7.595], [2.01, 1.713, 7.564], [8.91, 10.374, 9.126], [1.591, 7.702, 11.365], [0.263, 5.008, 11.224], [8.128, 3.62, 10.751], [3.814, 0.082, 8.444], [1.738, 9.137, 7.52], [0.144, 5.27, 9.638], [0.223, 0.89, 12.565], [5.467, 6.691, 10.642], [4.878, 10.045, 14.421], [6.163, 9.417, 13.672], [0.465, 4.179, 5.855], [3.65, 2.209, 5.578], [6.936, 0.028, 12.778], [7.506, 10.117, 24.519], [2.258, 3.106, 24.537], [7.648, 8.177, 20.476], [2.258, 10.111, 24.524], [4.701, 6.603, 24.586], [2.408, 8.614, 20.474], [6.13, 3.106, 23.045], [9.945, 3.11, 24.583], [7.505, 3.113, 24.513], [0.885, 10.111, 23.053], [9.947, 6.613, 24.576], [1.462, 6.628, 20.971], [2.001, 4.051, 16.236], [1.09, 1.108, 18.584], [3.726, 2.967, 20.873], [5.097, 3.084, 19.329], [7.936, 4.887, 20.41], [2.257, 6.613, 24.535], [4.701, 3.101, 24.58], [0.887, 3.112, 23.062], [2.522, 4.562, 20.627], [9.619, 4.916, 18.927], [10.27, 4.861, 22.767], [5.252, 9.892, 18.926], [2.294, 8.359, 22.573], [4.276, 9.589, 17.15], [6.189, 9.654, 20.737], [6.311, 2.228, 15.362], [7.542, 8.36, 22.568], [10.542, 6.734, 19.456], [10.268, 8.362, 22.761], [4.346, 5.081, 19.39], [2.297, 4.863, 22.58], [8.8, 8.361, 24.15], [3.55, 1.354, 24.158], [7.904, 1.738, 20.381], [3.237, 2.386, 18.585], [7.544, 4.869, 22.564], [2.267, 1.446, 20.264], [4.7, 10.103, 24.583], [6.506, 6.574, 20.911], [9.947, 10.111, 24.576], [8.797, 1.361, 24.147], [7.54, 1.362, 22.561], [8.82, 10.385, 20.463], [7.244, 3.347, 18.886], [10.269, 1.364, 22.763], [5.014, 1.354, 22.762], [1.119, 10.225, 20.895], [7.373, 5.924, 18.407], [5.019, 4.857, 22.77], [3.549, 8.353, 24.159], [6.304, 3.135, 20.984], [2.994, 5.499, 15.135], [8.797, 4.861, 24.15], [10.13, 10.154, 18.98], [6.131, 10.107, 23.05], [1.19, 3.168, 20.802], [8.959, 3.204, 20.923], [1.128, 8.513, 19.031], [2.294, 1.366, 22.573], [5.017, 8.355, 22.768], [6.001, 1.22, 18.877], [7.507, 6.612, 24.529], [1.141, 6.5, 14.94], [0.888, 6.612, 23.058], [6.136, 6.607, 23.056], [3.552, 4.854, 24.163], [2.047, 2.264, 16.902], [3.77, 7.458, 14.95], [6.783, 8.679, 18.239], [2.108, 5.637, 18.833], [2.355, 10.1, 14.136], [0.228, 7.762, 15.886], [5.478, 3.257, 17.262], [10.076, 9.053, 14.525], [3.558, 6.155, 18.538], [10.515, 6.53, 17.385], [0.616, 0.092, 14.252], [1.696, 8.836, 16.286], [3.782, 7.51, 19.26], [4.62, 4.154, 15.102], [5.007, 2.88, 15.798], [9.094, 6.49, 20.89], [7.427, 2.241, 17.248], [3.559, 10.246, 20.014], [8.722, 5.486, 17.305], [5.628, 8.211, 12.734], [8.413, 3.728, 16.525], [8.782, 1.422, 18.393], [3.871, 6.121, 17.09], [3.796, 1.909, 15.905], [7.35, 0.34, 16.635], [9.208, 8.234, 19.198], [9.585, 9.442, 17.045], [7.777, 9.023, 16.626], [8.572, 7.113, 16.149], [7.112, 8.832, 14.844], [3.539, 9.171, 15.472], [0.708, 1.318, 15.632]]}, "run_times": ["melt and quench of 2 cells with the learned potential PET-MAD, 64 runs (172 atoms): 3,131 to 8,071 s each on 4 vCPUs (AMD EPYC).", "r²SCAN relaxation, 128 runs (172 atoms): 114 to 1,486 s each on 16 vCPUs (AMD EPYC, Intel Xeon).", "HSE06 single point, 4 runs (172 atoms): 612 to 1,026 s each on 16 vCPUs (AMD EPYC, Intel Xeon)."]}